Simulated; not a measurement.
{"formula": "Ti2RhAl", "space_group": "F-43m", "property": "plasma frequency and Fermi velocity", "method": {"name": "r²SCAN", "program": "The DFT code and BoltzTraP2 26.3.1", "known_error": "In our tests on 28 metals, its plasma frequencies missed the measured ones by 13% in the median and were mostly too high, most of all in the magnets Fe and FeSn, at 1.7 and 2.6 times the measured."}, "notes": ["BoltzTraP2 interpolated the bands from 120 irreducible k-points. The sums over the Fermi surface are at 300 K, without spin–orbit coupling. The plasma frequency is Drude's, unscreened. All electrons are taken to have one mean free path λ, which isn't calculated. Correlations that make electrons heavier are left out.", "These are the figures of the magnetic order that is given, and can change much with that order.", "The remaining notes are on the crystal's structure and ground state.", "r²SCAN can give a metal moments that are too large, or that the real one lacks, and can choose the wrong order."], "values": {"plasma_frequency_eV": 2.74, "rms_fermi_velocity_1e5_m_per_s": 2.37, "resistivity_times_mean_free_path_1e-16_ohm_m2": 16.8, "spin_polarisation_of_current_percent": 70}, "structure": {"cell": {"a": 6.237}, "sites": [["Ti", "4a", 0, 0, 0], ["Ti", "4c", 0.25, 0.25, 0.25], ["Rh", "4b", 0.5, 0.5, 0.5], ["Al", "4d", 0.75, 0.75, 0.75]], "relaxed_in": "r²SCAN", "starting_structure": "a calculated one from the Open Quantum Materials Database"}, "ground_state": {"method": "r²SCAN", "program": "dft", "energy_above_hull_meV_per_atom": 72, "magnetic_order": "ferromagnetic"}, "notes_on_the_results": {"notes": ["The mean plasma frequency is 2.52 eV for the majority spin and 1.06 eV for the minority spin, which add in squares. In these sums the two spins have 0.68 and 0.09 states per eV and atom, with root-mean-square velocities of 2.33 and 2.66 × 10⁵ m/s. With one relaxation time, the current's spin polarisation is 70%, in favour of the majority spin."]}, "run_times": {"this_property": ["r²SCAN single point with band energies, 2 runs (4 atoms, 3,456 k-points, spin-polarised): 26 s (bands at 56 k-points) and 29 s (bands at 120 k-points) on 4 vCPUs (Intel Xeon).", "r²SCAN single point with band energies (4 atoms, 3,456 k-points, bands at 320 k-points, spin-polarised): 9 s on 16 vCPUs (Intel Xeon).", "BoltzTraP2, band interpolation and Boltzmann transport, 2 runs (4 atoms, 6 bands): 5 s (56 irreducible k-points) and 7 s (120 irreducible k-points) on 4 vCPUs (AMD EPYC).", "Together these used 6.9 vCPU-minutes."]}}